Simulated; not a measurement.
{"formula": "La2CuAg", "space_group": "Pmc2_1", "property": "relaxed structure and formation energy", "method": {"name": "r²SCAN", "program": "dft", "known_error": "On alloys and other crystals with few anions or none in our tests, it missed measured formation enthalpies by 0.05 eV per atom and volumes by 1.5% on average. Its competing phases and elements may have used any of our builds. Put on one zero, their energies agreed within 0.13 meV per atom in nine of ten, but about one magnetic run in fifty ended in another state."}, "notes": ["A learned potential took the relaxation's first steps, and DFT finished it. No distortion of lower symmetry was looked for, except any that an order of spins or orbitals brings, so the crystal may be unstable against one.", "The hull is built from a list of measured and predicted phases of these elements, in the same method. Most of those were relaxed by a learned potential and then loosely by DFT, which in a few left the potential's cell as it was.", "In our tests the cohesive energies of 22 transition metals missed by 0.4 eV per atom on average, and a compound carries its elements' errors in proportion.", "The states at the Fermi level are averaged over about 0.1 eV.", "A label such as La1 counts that element's sites, in the structure's order.", "The formation energy is relative to double hcp La, fcc Cu and fcc Ag."], "structure": {"cell": {"a": 4.804, "b": 5.83, "c": 7.642}, "sites": [["La", "2a", 0, 0.1441, 0], ["La", "2b", 0.5, 0.3844, 0.3607], ["Cu", "2a", 0, 0.3576, 0.6395], ["Ag", "2b", 0.5, 0.1174, 0.7108]], "relaxed_in": "r²SCAN", "before_relaxation": {"source": "a calculated one from the Open Quantum Materials Database", "space_group": "Pmc2_1", "cell": {"a": 4.769, "b": 5.965, "c": 7.51}, "sites": [["La", "2a", 0, 0.1282, 0], ["La", "2b", 0.5, 0.3868, 0.3534], ["Cu", "2a", 0, 0.3755, 0.6373], ["Ag", "2b", 0.5, 0.1212, 0.7125]]}}, "values": {"formation_energy_eV_per_atom": -0.199, "energy_above_hull_meV_per_atom": 16, "cohesive_energy_eV_per_atom": 3.86, "band_gap_eV": 0.0, "states_at_fermi_level_per_eV_per_atom": 0.54, "unenhanced_sommerfeld_coefficient_mJ_per_K2_per_mol_of_atoms": 1.27, "density_g_per_cm3": 6.97, "volume_Å3_per_atom": 26.75, "magnetic_order": "none", "dimensions_of_bonding": 3, "is_polar": true, "nearest_neighbours_Å": {"Cu–Ag": 2.83, "La–Cu": 3.02, "La–Ag": 3.1}, "neighbours": {"La1": "3 Cu (1 at 3.02, 1 at 3.10 and 1 at 3.11 Å), 4 Ag at 3.27 Å and 4 La (2 at 3.80 and 2 at 3.92 Å)", "La2": "3 Ag (1 at 3.10, 1 at 3.12 and 1 at 3.14 Å), 4 Cu (2 at 3.21 and 2 at 3.30 Å) and 4 La (2 at 3.80 and 2 at 3.92 Å)", "Cu": "2 Ag at 2.83 Å and 7 La at 3.02 to 3.30 Å", "Ag": "2 Cu at 2.83 Å and 7 La at 3.10 to 3.27 Å"}, "lowest_mixture_of_other_formulas": [{"formula": "LaCu", "space_group": "Pnma", "share_of_atoms": 0.5, "formation_energy_eV_per_atom": -0.162, "structure_is_from": "the Materials Project"}, {"formula": "LaAg", "space_group": "Pnma", "share_of_atoms": 0.5, "formation_energy_eV_per_atom": -0.268, "structure_is_by_analogy": true}], "energy_above_that_mixture_meV_per_atom": 16}, "notes_on_the_results": {"notes": ["Another structure of this formula, one built by analogy with a form of Tb₂CuAg, in space group P4/mmm, lies 12 meV per atom above the crystal.", "No lower state came from starting with parallel or opposed spins. The first, coarse run had moments, which died in the relaxation."]}, "run_times": {"relaxation_and_ground_state": ["The learned potential PET-MAD, first guess at the structure, which DFT may not use (8 atoms): 10 s on 4 vCPUs (AMD EPYC).", "r²SCAN single point, 10 runs (8 atoms): from 13 s (160 k-points, light settings) to 59 s (160 k-points, spin-polarised, light settings) on 4 vCPUs (AMD EPYC), summing to 6.2 min.", "r²SCAN single point, 2 runs (16 atoms, 96 k-points, spin-polarised, light settings): 24 to 46 s each on 16 vCPUs (AMD EPYC).", "r²SCAN relaxation, 2 runs (8 atoms, 200 k-points, spin-polarised): 46 s (7 steps) and 53 s (8 steps) on 16 vCPUs (AMD EPYC).", "r²SCAN single point with band energies (8 atoms, 224 k-points, bands at 180 k-points): 19 s on 16 vCPUs (AMD EPYC).", "Together these used 76 vCPU-minutes."]}}